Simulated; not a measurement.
{"formula": "FrAgGeF6", "space_group": "P312", "property": "electric field gradients and quadrupole couplings", "method": {"name": "r²SCAN", "program": "dft", "known_error": "In our tests on 74 crystals, 83 quadrupole couplings of various elements lay typically 10% from the measured ones, and within 25% four times in five, though small ones can be far off."}, "notes": ["The gradients are for atoms at rest. Vzz is the tensor's principal value of largest size. A coupling is the size of eQVzz/h, for the isotope's tabulated quadrupole moment Q (Stone, IAEA, INDC(NDS)-0833, 2021).", "We haven't compared a gradient at Fr with measurement, so the known error doesn't cover it.", "The values leave out spin–orbit coupling.", "The remaining notes are on the crystal's structure and ground state.", "Nearly all the compounds of Fr from which the hull is built are copies of like elements' compounds, so a missing competing phase is likelier than usual.", "r²SCAN puts Cu's and Ag's filled d levels too high, so such a compound's gap is typically 1 to 2 eV too narrow, and can close.", "With spin–orbit coupling a gap in r²SCAN is usually too narrow, so it needn't be nearer the real one than the gap without."], "values": {"sites": {"Fr": {"Vzz_1e21_V_per_m2": -14.4, "asymmetry": 0.0}, "Ag": {"Vzz_1e21_V_per_m2": 6.59, "asymmetry": 0.0}, "Ge": {"Vzz_1e21_V_per_m2": 0.076, "asymmetry": 0.0, "Vzz_axis": "along c", "isotope": "73Ge", "quadrupole_coupling_size_MHz": 0.361, "highest_NQR_line_MHz": 0.06}, "F": {"Vzz_1e21_V_per_m2": 12.8, "asymmetry": 0.24}}}, "structure": {"cell": {"a": 5.91, "c": 6.176}, "sites": [["Fr", "1a", 0, 0, 0], ["Ag", "1d", "1/3", "2/3", 0.5], ["Ge", "1f", "2/3", "1/3", 0.5], ["F", "6l", 0.4207, 0.0795, 0.6687]], "relaxed_in": "r²SCAN", "starting_structure": "a guess, made by putting other elements into another crystal's structure, with its cell estimated from like compounds, by learned potentials and a fit to DFT's volumes"}, "ground_state": {"method": "r²SCAN", "program": "dft", "energy_above_hull_meV_per_atom": 23, "magnetic_order": "none"}, "notes_on_the_results": {"notes": ["By Löwdin's projections, Ge's p orbital along the axis of Vzz holds 0.46 electrons, and the two across it 0.47 each on average. These counts move charge from anions to cations, so they compare only between sites with like neighbours, and to about 0.03 electron. In our tests an imbalance of under 0.2 electron followed the gradient poorly."]}, "run_times": {"this_property": ["r²SCAN single point with electric field gradients (9 atoms, 294 k-points): 28 s on 4 vCPUs (Intel Xeon).", "r²SCAN single point (9 atoms, 294 k-points): 35 s on 4 vCPUs (Intel Xeon).", "Together these used 4.2 vCPU-minutes."]}}